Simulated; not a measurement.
{"formula": "PbSe3", "space_group": "P2_1/m", "property": "surface energy and band edges", "of": {"face": "(1 0 0)", "termination": "Se, with Se at 0.26 Å and Pb at 0.51 Å beneath it as cut"}, "method": {"name": "r²SCAN+rVV10 on a slab, with HSE06 for the band edges that are marked so", "program": "dft", "known_error": "In our tests on ten faces, ionisation energies were on average 0.4 eV off in HSE06 and 0.8 in r²SCAN, and up to 1.1 and 1.7 too low (MgO), and seven faces' affinities 0.3 and 0.4 eV off on average, and up to 0.9 and 1.2; the surface energy is untested."}, "notes": ["Layers, chains or molecules can stay where the learned potential left them, with forces under the limit, so the outer atoms' moves are unsure.", "The cut breaks 5.0 Pb–Se (2.98 Å) bonds per nm², for the two new faces together.", "The slab is bare and stoichiometric. A learned potential (PET-OMat) chose its cut and starting positions, from which r²SCAN+rVV10 relaxed it, with its middle held. A reconstruction may have been missed.", "The remaining notes are on the crystal's structure and ground state.", "Without spin–orbit coupling, the gap in r²SCAN+rVV10 of a compound of Pb, Bi or Po can be far wider than the real one, as it is in PbTe and Bi₂Te₃."], "caution": "The crystal's structure or ground state is in some doubt; see the notes after the results.", "structure": {"cell": {"a": 6.066, "b": 4.195, "c": 9.632, "beta": 105.53}, "sites": [["Pb", "2e", 0.2191, 0.25, 0.4126], ["Se", "2e", 0.6929, 0.25, 0.3772], ["Se", "2e", 0.7371, 0.25, -0.0548], ["Se", "2e", 1.0277, 0.25, 0.8506]], "relaxed_in": "r²SCAN+rVV10", "starting_structure": "a calculated one from the Alexandria database", "slab": {"atoms": 32, "thickness_A": 23.4, "surface_cell": {"a": 4.19, "b": 9.63, "gamma": 90.0}}}, "values": {"surface_energy_J_per_m2": 0.26, "ionisation_energy_eV": 4.99, "electron_affinity_eV": 4.69, "ionisation_energy_hse06_eV": 5.08, "electron_affinity_hse06_eV": 4.6, "gap_at_face_eV": 0.3, "tensile_surface_stress_averaged_over_directions_N_per_m": -0.2, "outer_atoms_move_out_from_slab_middle_A": {"Se": 0.02}}, "ground_state": {"method": "r²SCAN+rVV10", "program": "dft", "energy_above_hull_meV_per_atom": 93, "magnetic_order": "none"}, "notes_on_the_results": {"notes": ["The values leave out spin–orbit coupling, which takes the crystal's gap from 0.30 to 0.25 eV, and can move both band edges.", "The remaining notes are on the crystal's structure and ground state.", "The crystal's relaxation moved far from the starting structure."]}, "run_times": {"this_property": ["The learned potential PET-OMat, first guess at the structure, which DFT may not use (8 atoms): 10 s on 4 vCPUs (Intel Xeon).", "The learned potential PET-OMat, screening and relaxations of candidate slabs, 3 runs (at most 128 atoms): from 50 s (1 face) to 3.7 min (13 faces) on 16 vCPUs (AMD EPYC), summing to 5.7 min.", "r²SCAN+rVV10 single point, 6 runs (cell with vacuum): from 12 s (16 atoms, 12 k-points) to 2.2 min (24 atoms, 35 k-points) on 4 vCPUs, summing to 5.8 min.", "r²SCAN+rVV10 single point, 4 runs (21 k-points, cell with vacuum): from 21 s (24 atoms) to 32 s (32 atoms) on 16 vCPUs (Intel Xeon), summing to 1.9 min.", "r²SCAN+rVV10 single point, 3 runs (8 atoms): from 9 s (126 k-points) to 31 s (140 k-points) on 4 vCPUs (Intel Xeon), summing to 59 s.", "r²SCAN+rVV10 relaxation in a fixed cell, 2 runs (24 k-points, cell with vacuum, 7 steps): 2.8 min (16 atoms) and 3.1 min (24 atoms) on 4 vCPUs (Intel Xeon).", "r²SCAN+rVV10 relaxation in a fixed cell, 4 runs (18 k-points, cell with vacuum): from 39 s (32 atoms, 7 steps) to 1.8 min (24 atoms, 13 steps) on 16 vCPUs, summing to 5.0 min.", "r²SCAN+rVV10 single point with band energies, 3 runs (cell with vacuum): from 22 s to 24 s (both of those: 32 atoms, 21 k-points, bands at 21 k-points) on 16 vCPUs (AMD EPYC), summing to 69 s.", "r²SCAN+rVV10 single point with band energies, 2 runs (8 atoms, bands at 1 k-point): 7 s (72 k-points) and 8 s (80 k-points) on 4 vCPUs (AMD EPYC 9R45).", "HSE06 single point with band energies (8 atoms, 72 k-points, bands at 8 k-points): 25 s on 16 vCPUs (AMD EPYC).", "HSE06 single point, 3 runs (cell with vacuum): from 41 s (16 atoms, 12 k-points) to 2.9 min (24 atoms, 8 k-points) on 16 vCPUs, summing to 4.5 min.", "Together these used 5.8 vCPU-hours.", "These runs were for 3 cuts of its faces together."]}}